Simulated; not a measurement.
{"formula": "GaTa2F11", "space_group": "Ibam", "property": "dielectric response", "method": {"name": "r²SCAN perturbation theory, at 0 K", "program": "dft"}, "notes": ["The indices and the reflectance, at normal incidence, hold well below the gap and above the vibrations, and the polarisability is by Clausius and Mossotti's relation. A single permittivity is a mean over directions, and the single index and the reflectance follow from the mean electronic permittivity. The principal indices are listed lowest first, and the birefringence is their spread.", "Tensors have x along a and y in the plane of a and b, and a Born tensor is that of the atom at its site's listed position, with a row for each direction of the field. An element's sites are numbered in the structure's order.", "The listed frequencies are harmonic, at Γ and transverse, with each degenerate set given once, and a negative one is imaginary. Stability away from Γ wasn't calculated.", "The values leave out spin–orbit coupling.", "The remaining notes are on the crystal's structure and ground state.", "The gap of a halide in r²SCAN is typically 25 to 35% too narrow, by our tests.", "With spin–orbit coupling a gap in r²SCAN is usually too narrow, so it needn't be nearer the real one than the gap without."], "values": {"static_permittivity": null, "electronic_permittivity": 2.36, "ionic_permittivity": null, "refractive_index": 1.54, "principal_refractive_indices": [1.523, 1.525, 1.563], "birefringence": 0.04, "reflectance_below_the_gap": 0.045, "electronic_polarisability_Å3_per_formula_unit": 17.6, "static_permittivity_tensor": null, "electronic_permittivity_tensor": [[2.33, 0, 0], [0, 2.44, 0], [0, 0, 2.32]], "born_charges_e": [{"site": "Ga", "mean": 1.98, "tensor": [[1.55, 0, 0], [0, 2.05, 0], [0, 0, 2.34]]}, {"site": "Ta", "mean": 5.43, "tensor": [[5.7, 0.26, 0], [0.29, 5.92, 0], [0, 0, 4.67]]}, {"site": "F1", "mean": -1.34, "tensor": [[-0.99, -0.9, 0], [-0.97, -2.68, 0], [0, 0, -0.35]]}, {"site": "F2", "mean": -1.22, "tensor": [[-2.55, -0.59, 0], [-0.49, -0.72, 0], [0, 0, -0.4]]}, {"site": "F3", "mean": -1.16, "tensor": [[-0.63, -0.32, 0.29], [-0.21, -1.46, 0.97], [0.17, 0.97, -1.39]]}, {"site": "F4", "mean": -1.1, "tensor": [[-1.08, -0.38, -0.68], [-0.45, -0.98, -0.59], [-0.65, -0.47, -1.24]]}], "infrared_active_frequencies_cm-1": [-38, 35, 49, 54, 54, 63, 72, 81, 121, 149, 180, 200, 200, 221, 246, 269, 274, 282, 289, 299, 302, 394, 401, 446, 464, 518, 540, 553, 567, 582, 593, 683, 701], "permittivity_that_each_adds": null, "other_optical_frequencies_cm-1": [-19, -16, 29, 34, 41, 43, 48, 51, 53, 59, 62, 85, 92, 106, 111, 143, 169, 192, 198, 198, 203, 207, 222, 230, 245, 246, 247, 253, 269, 298, 307, 313, 339, 339, 348, 349, 495, 529, 556, 560, 562, 580, 586, 589, 593, 611, 680, 691], "highest_polar_longitudinal_frequency_cm-1": 701}, "structure": {"cell": {"a": 7.853, "b": 10.097, "c": 11.927}, "sites": [["Ga", "4a", 0, 0, 0.25], ["Ta", "8j", 0.1143, 0.3144, 0], ["F", "4d", 0.5, 0, 0], ["F", "8j", 0.1342, 0.7103, 0], ["F", "16k", 0.0993, 0.181, 0.1115], ["F", "16k", 0.2376, 0.4038, 0.1129]], "relaxed_in": "r²SCAN", "starting_structure": "a calculated one from the Alexandria database"}, "ground_state": {"method": "r²SCAN", "program": "dft", "energy_above_hull_meV_per_atom": 58, "magnetic_order": "none"}, "notes_on_the_results": {"notes": ["The static permittivity is too unsure to count as a result. A vibration at Γ is imaginary, at 38i cm⁻¹, so in r²SCAN the crystal would distort, unless zero-point motion or heat holds it. The ions' response holds only at a minimum. Moving the atoms along the vibration at 38i cm⁻¹ would lower the space group to Iba2. From the electrons and the real vibrations alone, the static permittivity would be 11.8 along a, 13.9 along b and 14.9 along c, with a mean of 13.5.", "The lowest optical vibration's kinetic energy is 100% F, and the highest one's 100% F.", "By site, the lowest vibration's kinetic energy is 53% F3 and 47% F4.", "The structure's symmetry forbids piezoelectricity."], "on_the_method": {"known_error": "In our tests against measurements, in r²SCAN, electronic permittivities under 5, in transition metals' compounds, were typically 10% off (4 crystals)."}}, "run_times": {"this_property": ["r²SCAN DFPT Γ-point phonons, permittivity and Born charges with their ground state (28 atoms, 3×3×3 k-mesh, further k-points of its own for the field's response): 76 s on 16 vCPUs (AMD EPYC)."]}}